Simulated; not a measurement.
{"formula": "Ba3ZnON2", "space_group": "P4/mmm", "property": "lattice thermal conductivity", "of": {"temperature_K": 300}, "method": {"name": "the phonons' Boltzmann equation with three-phonon, four-phonon and isotope scattering, and wave-like tunnelling between branches, on forces from r²SCAN", "program": "The DFT code, phono3py 4.13 and FourPhonon 1.3, with our own scripts for the force constants", "known_error": "In our tests near 300 K, some in PBEsol, crystals that were too anharmonic for this method or had imaginary modes came out at 0.3 to 4 times the measured value."}, "notes": ["The crystal is taken as perfectly ordered, and any mixing of its elements on one kind of site, as in a solid solution, would usually lower the conductivity, and greatly if their masses differ widely.", "An element's sites are numbered in the order in which the structure lists them.", "Wavevectors q are in the reciprocal axes of the conventional cell."], "caution": "Some of these results are doubtful; see the notes after them.", "values": {"conductivity_W_per_m_K": null}, "structure": {"cell": {"a": 4.107, "c": 9.167}, "sites": [["Ba", "1a", 0, 0, 0], ["Ba", "2h", 0.5, 0.5, 0.2818], ["Zn", "1b", 0, 0, 0.5], ["O", "1c", 0.5, 0.5, 0], ["N", "2g", 0, 0, 0.3011]], "relaxed_in": "r²SCAN", "starting_structure": "a calculated one from the Materials Project"}, "ground_state": {"method": "r²SCAN", "program": "dft", "energy_above_hull_meV_per_atom": 9, "magnetic_order": "none"}, "notes_on_the_results": {"notes": ["The conductivity isn't settled, since at 300 K the calculated widths of its phonons are on average 11.0% of their frequencies, and we trust this perturbation theory only up to 8%. Without four-phonon scattering, whose calculated rates are unsure once they are so high, the mean width would be 6.0%. The fitted force constants give no imaginary phonon.", "The solution itself came to 1.29 W/(m K), as a mean over directions. That and the figures below may be far off, and count as no values. In our tests, crystals that were too anharmonic mostly came out at 0.4 to 0.9 times their measured conductivities, but CuI at 4 times. The force constants were fitted to the forces in 98 randomly displaced supercells, with Born charges found by perturbation theory with r²SCAN.", "By direction, the solution came to 1.23 W/(m K) in the plane of a and b, and 1.42 along c.", "The heat capacity is 1.69 MJ/(m³ K). In displacements as large as classical thermal motion's, the cubic forces are 22% of the harmonic ones. The strongest bonds set that figure, which says little of a loosely held atom. Over all the modes, most of which carry little heat, the phonons' widths are on average 11.0% of their frequencies, and would be 6.0% without four-phonon scattering. Four-phonon collisions make 30% of the scattering of those that carry the heat.", "Half of the heat is carried by phonons below 93 cm⁻¹, and nine tenths below 326, in a spectrum that reaches 726 and whose widest gap runs from 396 to 602. Half is carried by free paths of over 1.8 nm, in modes that hold 8.0% of the heat capacity. Half is carried by phonons that are faster than 2.2 km/s, and half by those that live longer than 0.98 ps. These medians follow whichever modes still carry the heat, so more scattering can raise them.", "By frequency, in steps of 100 cm⁻¹ from zero, the shares of the heat are 54, 16, 16, 8, 0, 0 and 6%. By branch, counted from the lowest at each wavevector, the first 6 carry 14, 12, 13, 3, 1 and 2%, and the other 15 together 54%.", "These are the 8 modes with the largest shares of the heat on this mesh of 1,575 wavevectors, each with its number of equivalent wavevectors, its frequency, speed and lifetime, and their joint share: branch 3 at q = (1/15, 0, 1/7), ×8, 32 cm⁻¹, 4.2 km/s, 7.5 ps, 2.9%; branch 1 at q = (1/15, 0, 0), ×4, 10 cm⁻¹, 1.9 km/s, 62 ps, 2.8%; branch 3 at q = (1/15, 0, 0), ×4, 22 cm⁻¹, 4.1 km/s, 11 ps, 2.4%; branch 1 at q = (1/15, 1/15, 0), ×4, 14 cm⁻¹, 1.8 km/s, 46 ps, 1.6%; branch 2 at q = (1/15, 1/15, 0), ×4, 19 cm⁻¹, 2.2 km/s, 26 ps, 1.4%; branch 1 at q = (2/15, 1/15, 0), ×8, 22 cm⁻¹, 1.8 km/s, 22 ps, 1.1%; branch 2 at q = (1/15, 0, 1/7), ×8, 19 cm⁻¹, 2.4 km/s, 9.1 ps, 1.1%; branch 3 at q = (0, 0, 1/7), ×2, 27 cm⁻¹, 5.0 km/s, 7.4 ps, 1.1%. The modes nearest Γ also stand for the longer waves that the mesh misses, so their shares, and those of the lowest frequencies, depend on the mesh. The four-phonon rates are sampled at random, so the lifetime and share of a mode that is scattered mostly that way can be far off.", "It would be 49% higher without four-phonon scattering, 1% higher with one isotope of each element, and the same by relaxation times, which treat every collision as resisting the flow. Tunnelling between modes gives 23% of it, or 0.30 W/(m K), which is left out of the shares of the heat above. Our own correction for the longest sound waves, which phono3py's mesh samples poorly, gives 5% of the conductivity. In grains of 100 nm, whose walls scatter every phonon, it is 1.20 W/(m K), or 93% as much. Of the heat in those grains, tunnelling aside, half is carried below 101 cm⁻¹ and nine tenths below 336, and the lowest three branches carry 34%. With the bulk crystal's tunnelling, the conductivity within such a grain is 1.13 W/(m K) along a, 1.13 along b and 1.34 along c. Tunnelling isn't calculated again for the mean values without four-phonon scattering, with one isotope of each element and in grains, but is held at 0.30 W/(m K).", "By the fitted force constants, the lowest optical mode at Γ is 52 cm⁻¹, moving the atoms mostly perpendicular to c, with 61% of its kinetic energy on Ba (56% on Ba1) and 30% on O; and the lowest mode of the waves that double the cell, at Z, is 27 cm⁻¹, moving the atoms mostly perpendicular to c, with 97% of its kinetic energy on Ba (53% on Ba1 and 45% on Ba2). Under 40 cm⁻¹ the fit can be off by tens of cm⁻¹, and can hide a weak instability.", "At 300 K its phonons are strongly damped. Heat then also shifts their frequencies, which is left out, and can change the value by a third or more.", "A separate calculation of its harmonic spectrum, by frozen waves, found no imaginary mode at its own wavevectors.", "The remaining notes are on the crystal's structure and ground state.", "At its size, the gap in r²SCAN is typically 20 to 40% too narrow, by our tests, and can be under half the real one."]}, "run_times": {"this_property": ["Drawing of randomly displaced supercells: 1 s on 4 vCPUs (Intel Xeon).", "r²SCAN single point, 90 runs: from 10 s (21 atoms, 12 k-points) to 50 s (35 atoms, 2×2×2 k-mesh) on 4 vCPUs, summing to 36 min.", "r²SCAN single point, 12 runs: from 7 s (21 atoms, 36 k-points) to 22 s (35 atoms, 3×3×3 k-mesh) on 16 vCPUs (AMD EPYC), summing to 2.5 min.", "r²SCAN DFPT permittivity and Born charges with their ground state (7 atoms, 256 k-points, further k-points of its own for the field's response): 26 s on 16 vCPUs (AMD EPYC).", "phono3py and FourPhonon, phonon Boltzmann transport with three-phonon scattering and randomly sampled four-phonon processes, after a fit of force constants to given forces (7 atoms, 1,575 three-phonon q-points): 2.7 min on 16 vCPUs (AMD EPYC).", "Together these used 3.9 vCPU-hours."]}}